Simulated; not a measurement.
{"material": "amorphous Sc₀.₇Ta₀.₃O₁.₈ on Si", "family": "amorphous insulators on silicon, germanium and other cubic channels", "design": {"channel": "Si", "host": "Sc", "guest": "Ta", "share": 0.3, "nitrogen": 0}, "what": "one cell of amorphous Sc₀.₇Ta₀.₃O₁.₈", "formula": "Sc25Ta11O65", "method": "Quenched from the melt with the learned potential PET-MAD, which also gave the vibrations, and relaxed with its cell in r²SCAN (our DFT code). The gap with vibrations is from one snapshot, so its difference from the gap at rest is noisy. A gap is at Γ. It passes over one filled level for every 20 anions, and up to as many empty ones that are spread over fewer than ten atoms. The number of empty levels that are passed over is 0 in r²SCAN, 0 in HSE06, and in dielectric-dependent PBE0 0 at rest and 1 in the snapshot. So those four gaps may not all end on the same level. With no empty level passed over in each, and the same filled ones, the gaps would be 3.94, 5.06, 5.70 and 5.25 eV. Our DFT code is version 0.2.0, and VASP is version 6.6.1, in our patched build r10. PET-MAD gives forces in two ways, as the gradient of its energy and by a quicker direct prediction, which needn't agree with it. This cell was quenched with the gradient, and the glasses in the method's own check against measurements with the direct forces. The optical permittivity is from r²SCAN in VASP.", "check_against_measurements": {"summary": "This method failed its check, against internal photoemission from one group on 12 channels and photoemission from seven groups on silicon. Between channels, a change in the insulator's conduction edge over the channel's valence edge was 0.68 eV off (root mean square), where 0.5 was allowed and predicting no change gives 0.70. A change of insulator was 0.69 eV off for electrons, against 0.64, and 0.87 for holes, against 0.92. Without silica, both were about twice as far off as predicting no change. Against internal photoemission, the conduction edges of insulators other than silica lay 0.5 eV too low on silicon, on average, and 0.5 eV too high on germanium. Barriers for holes were 0.7 eV too high on average, and Al₂O₃'s and HfO₂'s on silicon 0.9 to 2.3 eV too high. Nine of the alloy channels weren't compared, SiGe among them. The channel's gap, which the barrier for electrons subtracts, is unchecked, as are the density, the permittivity and the bonds.", "properties": {}}, "caveats": ["By our own rule, a cell is partly crystallised if its cations' strongest Bragg peak is over half a perfect crystal's. Glassy ones have 0.15 to 0.4 of it, and some lie between.", "The hybrid's gaps of these glasses can miss those of real films by about 2 eV either way. Silica's is 9.9 eV against a measured 8.9 (Afanas'ev and Stesmans, 2000)."], "quench_ps": 13.8, "partly_crystallised": false, "density_g_cm3": 5.41, "optical_permittivity_zz": 4.233, "gap_ev": {"r2scan": 3.943, "hse06": 5.059, "dielectric_dependent_pbe0": 5.699, "dielectric_dependent_pbe0_with_vibrations": 5.465}, "cations": {"Sc": {"anions_around": 6.0, "median_bond_angstrom": 2.114}, "Ta": {"anions_around": 6.091, "median_bond_angstrom": 1.985}}, "largest_force_left_ev_angstrom": 0.069, "structure_from_learned_potential": {"lattice_angstrom": [[10.848, 0.0, 0.0], [0.0, 10.848, 0.0], [0.0, 0.0, 10.848]], "sites_fractional": [["Sc", 0.5741, 0.3887, 0.4692], ["Ta", 0.3008, 0.408, 0.3535], ["Sc", 0.2982, 0.6189, 0.811], ["O", 0.3482, 0.4324, 0.8419], ["Ta", 0.7378, 0.8339, 0.5585], ["O", 0.4023, 0.323, 0.5064], ["O", 0.768, 0.9153, 0.1343], ["Sc", 0.5564, 0.0848, 0.7719], ["O", 0.8805, 0.6292, 0.2532], ["O", 0.1278, 0.3111, 0.8719], ["O", 0.3874, 0.0676, 0.3828], ["Sc", 0.0227, 0.4631, 0.5526], ["O", 0.583, 0.9819, 0.2646], ["O", 0.7585, 0.7887, 0.3859], ["O", 0.5725, 0.1864, 0.143], ["Sc", 0.0225, 0.517, 0.1935], ["O", 0.7727, 0.6944, 0.9595], ["Sc", 0.5967, 0.6489, 0.9967], ["Sc", 0.2918, 0.4205, 0.6306], ["Sc", 0.4423, 0.6827, 0.5388], ["O", 0.5751, 0.459, 0.999], ["Ta", 0.8256, 0.2956, 0.352], ["O", 0.6459, 0.9861, 0.9065], ["O", 0.368, 0.7848, 0.3018], ["O", 0.2118, 0.0314, 0.6688], ["O", 0.8475, 0.3644, 0.5183], ["O", 0.4344, 0.0248, 0.0565], ["Ta", 0.9011, 0.2559, 0.0292], ["Sc", 0.9421, 0.0493, 0.5357], ["O", 0.6233, 0.6477, 0.189], ["Ta", 0.3103, 0.2687, 0.9026], ["Sc", 0.1086, 0.0295, 0.0391], ["Sc", 0.0872, 0.1747, 0.3044], ["O", 0.9048, 0.1408, 0.3729], ["O", 0.544, 0.8335, 0.063], ["O", 0.6475, 0.587, 0.8023], ["Sc", 0.0403, 0.4749, 0.8576], ["Sc", 0.581, 0.0594, 0.4395], ["O", 0.2248, 0.8652, 0.0081], ["Sc", 0.5375, 0.8064, 0.2472], ["O", 0.0522, 0.6089, 0.4477], ["O", 0.479, 0.236, 0.8453], ["Sc", 0.9549, 0.7502, 0.3899], ["O", 0.018, 0.1701, 0.1309], ["O", 0.5668, 0.8326, 0.5447], ["O", 0.9769, 0.4228, 0.043], ["O", 0.1926, 0.7751, 0.7861], ["Ta", 0.093, 0.751, 0.9428], ["Sc", 0.2181, 0.6774, 0.367], ["O", 0.9764, 0.8894, 0.9758], ["O", 0.9834, 0.3659, 0.3102], ["O", 0.1704, 0.5868, 0.9403], ["O", 0.7801, 0.1216, 0.0177], ["O", 0.3231, 0.5549, 0.4629], ["Ta", 0.6381, 0.0225, 0.0851], ["O", 0.2081, 0.0419, 0.1994], ["O", 0.1701, 0.3708, 0.4879], ["Sc", 0.6016, 0.3657, 0.1572], ["Sc", 0.3832, 0.1444, 0.1969], ["O", 0.8372, 0.3267, 0.8735], ["O", 0.6451, 0.3638, 0.6665], ["O", 0.7778, 0.8334, 0.7416], ["O", 0.1263, 0.0581, 0.4477], ["O", 0.7543, 0.1421, 0.7371], ["O", 0.0321, 0.6863, 0.0937], ["O", 0.144, 0.511, 0.6964], ["O", 0.8923, 0.4849, 0.7223], ["Sc", 0.8381, 0.0045, 0.8596], ["O", 0.6616, 0.2228, 0.4156], ["Sc", 0.5382, 0.4329, 0.8142], ["Sc", 0.2449, 0.9369, 0.3509], ["O", 0.9928, 0.0033, 0.7198], ["Sc", 0.3239, 0.1388, 0.5515], ["O", 0.2566, 0.2451, 0.6995], ["Sc", 0.8569, 0.7621, 0.1033], ["O", 0.4947, 0.0942, 0.6007], ["O", 0.9833, 0.127, 0.9075], ["O", 0.9718, 0.6737, 0.8334], ["Ta", 0.8045, 0.6525, 0.7691], ["O", 0.9566, 0.8637, 0.5354], ["O", 0.5739, 0.5798, 0.4628], ["Ta", 0.3974, 0.8816, 0.957], ["O", 0.2063, 0.5195, 0.2523], ["O", 0.2618, 0.8006, 0.518], ["O", 0.6992, 0.4275, 0.3214], ["O", 0.4627, 0.3928, 0.2863], ["O", 0.7535, 0.0052, 0.5279], ["O", 0.2499, 0.2564, 0.2895], ["O", 0.1029, 0.8158, 0.3112], ["Sc", 0.1359, 0.8675, 0.6357], ["O", 0.7994, 0.6616, 0.5891], ["O", 0.2221, 0.1031, 0.9071], ["Sc", 0.7124, 0.608, 0.3415], ["O", 0.3359, 0.2772, 0.0664], ["O", 0.9828, 0.2356, 0.6593], ["O", 0.7934, 0.2991, 0.1654], ["Ta", 0.1048, 0.1455, 0.7633], ["O", 0.423, 0.5662, 0.6797], ["O", 0.4237, 0.7049, 0.9196], ["Ta", 0.8086, 0.3068, 0.7012], ["O", 0.4247, 0.9487, 0.8075]]}, "structure_after_r2scan": {"lattice_angstrom": [[10.661, 0.076, 0.046], [0.076, 10.998, 0.237], [0.046, 0.237, 10.882]], "sites_fractional": [["Sc", 0.5729, 0.3896, 0.4678], ["Ta", 0.2922, 0.4054, 0.356], ["Sc", 0.3083, 0.6233, 0.8165], ["O", 0.3725, 0.4311, 0.8355], ["Ta", 0.7386, 0.83, 0.5528], ["O", 0.4009, 0.3261, 0.5078], ["O", 0.7666, 0.9059, 0.1351], ["Sc", 0.557, 0.0773, 0.7701], ["O", 0.9007, 0.6167, 0.2708], ["O", 0.1341, 0.3179, 0.8726], ["O", 0.387, 0.0678, 0.3839], ["Sc", 0.0238, 0.473, 0.5632], ["O", 0.5853, 0.98, 0.2668], ["O", 0.7629, 0.7847, 0.3794], ["O", 0.5671, 0.1799, 0.1435], ["Sc", 0.0238, 0.5115, 0.176], ["O", 0.7663, 0.6924, 0.9549], ["Sc", 0.5929, 0.6427, 0.0035], ["Sc", 0.3022, 0.4365, 0.6298], ["Sc", 0.4349, 0.6949, 0.5177], ["O", 0.5763, 0.4573, 0.0205], ["Ta", 0.8306, 0.3028, 0.3539], ["O", 0.6513, 0.9832, 0.9074], ["O", 0.3864, 0.7754, 0.3178], ["O", 0.2167, 0.042, 0.6655], ["O", 0.8481, 0.3782, 0.5125], ["O", 0.4332, 0.022, 0.0584], ["Ta", 0.8883, 0.2547, 0.0256], ["Sc", 0.935, 0.0467, 0.5378], ["O", 0.6611, 0.6569, 0.1895], ["Ta", 0.3128, 0.2722, 0.8997], ["Sc", 0.1078, 0.0296, 0.0375], ["Sc", 0.084, 0.1656, 0.2971], ["O", 0.9041, 0.1463, 0.3784], ["O", 0.5422, 0.83, 0.0734], ["O", 0.6428, 0.5731, 0.8094], ["Sc", 0.0487, 0.4838, 0.858], ["Sc", 0.5814, 0.0611, 0.4362], ["O", 0.2209, 0.8602, 0.0119], ["Sc", 0.5628, 0.8039, 0.261], ["O", 0.0641, 0.6207, 0.4621], ["O", 0.486, 0.2227, 0.8535], ["Sc", 0.9644, 0.7544, 0.39], ["O", 0.0103, 0.1665, 0.1242], ["O", 0.5659, 0.8359, 0.5239], ["O", 0.9599, 0.4191, 0.0265], ["O", 0.1914, 0.7781, 0.7853], ["Ta", 0.0853, 0.7557, 0.9372], ["Sc", 0.2213, 0.6741, 0.3519], ["O", 0.9817, 0.9019, 0.9592], ["O", 0.9898, 0.3593, 0.2942], ["O", 0.1709, 0.5903, 0.9457], ["O", 0.7767, 0.1165, 0.021], ["O", 0.325, 0.5528, 0.4524], ["Ta", 0.6346, 0.0179, 0.0865], ["O", 0.207, 0.0433, 0.1985], ["O", 0.1682, 0.3787, 0.4937], ["Sc", 0.6001, 0.3535, 0.1713], ["Sc", 0.3778, 0.1428, 0.1949], ["O", 0.7738, 0.3233, 0.8768], ["O", 0.6425, 0.3624, 0.6599], ["O", 0.7611, 0.8231, 0.7334], ["O", 0.119, 0.0449, 0.4462], ["O", 0.7621, 0.1392, 0.7266], ["O", 0.0094, 0.683, 0.0808], ["O", 0.1481, 0.5137, 0.6998], ["O", 0.8909, 0.478, 0.7351], ["Sc", 0.8419, 0.0106, 0.8616], ["O", 0.6609, 0.227, 0.4106], ["Sc", 0.5724, 0.4015, 0.8464], ["Sc", 0.2497, 0.9336, 0.3583], ["O", 0.9964, 0.012, 0.717], ["Sc", 0.3268, 0.1484, 0.5488], ["O", 0.2619, 0.252, 0.701], ["Sc", 0.8294, 0.74, 0.1178], ["O", 0.4969, 0.0969, 0.5988], ["O", 0.9761, 0.1442, 0.8984], ["O", 0.9689, 0.6759, 0.8269], ["Ta", 0.7974, 0.6482, 0.7716], ["O", 0.9507, 0.8629, 0.5369], ["O", 0.575, 0.5793, 0.4588], ["Ta", 0.3966, 0.88, 0.9653], ["O", 0.2015, 0.5205, 0.2474], ["O", 0.2573, 0.8094, 0.5131], ["O", 0.7004, 0.4305, 0.3157], ["O", 0.4584, 0.3916, 0.2894], ["O", 0.7493, 0.0009, 0.5228], ["O", 0.2459, 0.253, 0.2989], ["O", 0.1105, 0.8162, 0.2992], ["Sc", 0.139, 0.8785, 0.6347], ["O", 0.7984, 0.6562, 0.5885], ["O", 0.2211, 0.1055, 0.9059], ["Sc", 0.7305, 0.5993, 0.3598], ["O", 0.33, 0.2777, 0.0648], ["O", 0.9862, 0.2521, 0.6623], ["O", 0.7908, 0.2911, 0.1686], ["Ta", 0.1095, 0.1546, 0.7594], ["O", 0.4015, 0.5957, 0.666], ["O", 0.4247, 0.7069, 0.9291], ["Ta", 0.8057, 0.308, 0.7031], ["O", 0.4252, 0.9467, 0.8132]]}, "run_times": ["r²SCAN and HSE06 on the channel's crystal in our DFT code (8 atoms): 26 s on 16 vCPUs (Intel Xeon).", "melt and quench of the insulator on the channel with PET-MAD, 10 runs (216 atoms): 497 to 1,253 s each on 16 vCPUs (AMD EPYC, Intel Xeon).", "r²SCAN relaxation of the stack in our DFT code, 10 runs (216 atoms): 117 to 337 s each on 16 vCPUs (AMD EPYC, Intel Xeon).", "melt, quench and vibrations of the glass with PET-MAD, on its energy's gradient, 6 runs (101 atoms): 2,074 to 4,147 s each on 4 vCPUs (AMD EPYC, Intel Xeon).", "r²SCAN relaxation of the glass in our DFT code, 6 runs (101 atoms): 94 to 282 s each on 16 vCPUs (AMD EPYC, Intel Xeon).", "levels of the glass in our DFT code, once with HSE06 and twice with dielectric-dependent PBE0, 6 runs (101 atoms): 212 to 426 s each on 16 vCPUs (AMD EPYC, Intel Xeon)."]}